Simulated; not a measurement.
{"formula": "NaMnFeS3", "space_group": "P2_1/m", "property": "electric field gradients and quadrupole couplings", "method": {"name": "r²SCAN", "program": "dft", "known_error": "In our tests on 74 crystals, none a known magnet or with a U, 83 quadrupole couplings lay typically 10% from the measured ones, but small ones can be far off, and in four salts with nearly degenerate d orbitals Fe's Mössbauer splittings were mostly 1.6 to 3 times too large."}, "notes": ["The gradients are for atoms at rest. Vzz is the tensor's principal value of largest size. A coupling is the size of eQVzz/h, for the isotope's tabulated quadrupole moment Q (Stone, IAEA, INDC(NDS)-0833, 2021). A site's number counts its element's sites in the structure's order.", "The gradients are those of the magnetic state, whose order, uneven filling of the orbitals or slight distortion can give a site a gradient or an asymmetry that the structure's symmetry forbids. Where it makes a site's atoms differ, the largest is given. An NQR line leaves out the hyperfine field of that order, which would split it.", "The remaining notes are on the crystal's structure and ground state.", "Without a U, r²SCAN can turn an insulating sulfide or selenide with moments into a metal, as r²SCAN did GaV₄S₈ in our tests, though most such metals had no gap in HSE06 either.", "r²SCAN can give a metal moments that are too large, or that the real one lacks, and can choose the wrong order."], "caution": "Some of these results are doubtful; see the notes after them.", "values": {"sites": {"Na": {"Vzz_1e21_V_per_m2": 0.78, "asymmetry": 0.71, "Vzz_axis": "towards a neighbouring S", "isotope": "23Na", "quadrupole_coupling_size_MHz": 1.97, "highest_NQR_line_MHz": 1.06}, "Mn": {"Vzz_1e21_V_per_m2": 1.21, "asymmetry": 0.55, "isotope": "55Mn", "quadrupole_coupling_size_MHz": 9.68, "highest_NQR_line_MHz": 2.76}, "Fe": {"Vzz_1e21_V_per_m2": 5.16, "asymmetry": 0.36}, "S1": {"Vzz_1e21_V_per_m2": -1.6, "asymmetry": 0.42, "isotope": "33S", "quadrupole_coupling_size_MHz": 2.68, "highest_NQR_line_MHz": 1.38}, "S2": {"Vzz_1e21_V_per_m2": 3.09, "asymmetry": 0.51, "isotope": "33S", "quadrupole_coupling_size_MHz": 5.19, "highest_NQR_line_MHz": 2.7}, "S3": {"Vzz_1e21_V_per_m2": -1.71, "asymmetry": 0.62, "isotope": "33S", "quadrupole_coupling_size_MHz": 2.87, "highest_NQR_line_MHz": 1.52}}}, "structure": {"cell": {"a": 7.727, "b": 3.554, "c": 9.174, "beta": 103.15}, "sites": [["Na", "2e", 0.1815, 0.25, 0.1975], ["Mn", "2e", 0.644, 0.25, 0.1198], ["Fe", "2e", 0.0933, 0.25, 0.5981], ["S", "2e", 0.126, 0.25, 0.8504], ["S", "2e", 0.5524, 0.25, 0.843], ["S", "2e", 0.7902, 0.25, 0.4973]], "relaxed_in": "r²SCAN", "starting_structure": "a calculated one from the Alexandria database"}, "ground_state": {"method": "r²SCAN", "program": "dft", "energy_above_hull_meV_per_atom": 40, "magnetic_order": "antiferromagnetic"}, "notes_on_the_results": {"notes": ["At Mn, Fe, S1, S2 and S3, a coarser mesh of k-points may change the gradient by up to a quarter, or by 0.04 × 10²¹ V/m² where it is small.", "The remaining notes are on the crystal's structure and ground state.", "The crystal's relaxation moved far from the starting structure.", "In its magnetic order, a distortion strains the crystal by up to 0.6% and shifts atoms by up to 0.09 Å, which is averaged out in the structure that is given."]}, "run_times": {"this_property": ["r²SCAN single point with electric field gradients, 2 runs (24 atoms, spin-polarised): 2.0 min (420 k-points) and 2.4 min (210 k-points) on 16 vCPUs."]}}